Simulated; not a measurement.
{"formula": "Sr2Ni4InGe3", "space_group": "P-4m2", "property": "optical response and colour of a metal", "method": {"name": "r²SCAN", "program": "dft", "known_error": "In our tests on 21 metals, its reflectance near 633 nm missed the measured one by 4 percentage points in the median, but by 19 to 28 in copper, TiN and AuAl₂, and in an earlier test by 38 in VN."}, "notes": ["The spectrum is that of independent particles, without local fields or spin–orbit coupling. The free electrons' damping isn't calculated, but taken as 0.1 eV. The transitions between bands are smeared by 0.1 eV, and their lifetimes, which would smooth peaks and dips, are left out.", "A reflectance is a flat surface's at normal incidence, and the colour is that of its mirror reflection in daylight. They and ε are means over polarisations. The film is free-standing and has that mean ε, and the sunlight is AM1.5G. The sphere is far smaller than the wavelength, and a value for a range is a mean over photon energy.", "The lowest plasmon is taken as the first energy at which ε₁ rises through zero with an ε₂ under 2, or under 5 if that zero is sharp. The strongest peak of energy loss can lie far higher. Over 8 eV ε₁ often grazes zero, so the plasmon can be many eV wide, and another zero could have counted. Its energy hasn't been tested against measurement."], "values": {"unscreened_plasma_energy_of_free_electrons_eV": 4.28, "least_unscreened_plasma_energy_over_polarisations_eV": 3.46, "polarisation_of_plasmon_and_onset": "across c", "lowest_plasmon_eV": 13.53, "interband_onset_eV": null, "reflectance_percent": {"450 nm": 42, "550 nm": 55, "633 nm": 62, "650 nm": 63}, "permittivity_at_633_nm": {"ε1": -7.7, "ε2": 12}, "interband_ε2": {"0.5 eV": 72, "0.75 eV": 49, "1 eV": 30, "1.25 eV": 22, "1.5 eV": 16, "2 eV": 11, "3 eV": 7.5, "5 eV": 6.0}, "plasmonic_quality_−ε1/ε2_at_633_nm": 0.64, "colour_CIELAB": {"L*": 79, "a*": 2, "b*": 13, "C*": 13}, "sunlight_absorbed_by_an_opaque_piece_percent": 38, "daylight_through_a_10_nm_film_percent": 39, "width_of_hyperbolic_range_eV": 0.0, "absorption_of_a_small_sphere_in_water_um2_per_um3": {"400 to 700 nm": 28, "700 to 1350 nm": 6.0}, "mean_interband_ε2_from_800_to_2500_nm": 34}, "structure": {"cell": {"a": 4.262, "c": 9.925}, "sites": [["Sr", "2g", 0, 0.5, 0.2402], ["Ni", "1a", 0, 0, 0], ["Ni", "1b", 0.5, 0.5, 0], ["Ni", "2g", 0, 0.5, 0.6416], ["In", "1c", 0.5, 0.5, 0.5], ["Ge", "1d", 0, 0, 0.5], ["Ge", "2g", 0, 0.5, 0.886]], "relaxed_in": "r²SCAN", "starting_structure": "a calculated one from the Alexandria database"}, "ground_state": {"method": "r²SCAN", "program": "dft", "energy_above_hull_meV_per_atom": 78, "magnetic_order": "none"}, "notes_on_the_results": {"notes": ["The free electrons' plasma energy is 4.28 eV (4.6 across c and 3.5 along c). The plasmon is given for light polarised across c, where the crystal conducts best. That polarisation's ε₁ first rises through zero at 3.49 eV, but with an ε₂ of 7.3 that is too damped to count as a plasmon. The lowest zero that is sharp, or has little loss, is the plasmon at 13.53 eV.", "Up to 8 eV, the mean ε₂ of the transitions between bands has a local peak of 6.2 at 6.5 eV. For light polarised across c, the ε₂ of the transitions between bands is already over 1 at 0.3 eV, the lowest energy that is looked at, so no onset is given. A clear window, in which it stays under 1 just above the plasmon, is looked for only where the plasmon lies under 5 eV.", "At 633 nm, depending on the polarisation, it reflects 60% across c and 66% along c, a contrast of 6 points.", "The absorption of a small sphere of it in water has no strong, clear peak between 0.5 and 5 eV, but rises to 75 μm² per μm³ by 5 eV. The sphere's plasmon needs ε₁ near −3.5 and a small ε₂.", "From 5.23 eV to 5.91 eV, ε₁ is negative for one polarisation and positive for another, and that is the widest of several such stretches. But to count as hyperbolic it has to be larger in size than ε₂ in both, and no such range is 0.05 eV wide. Within that stretch it comes nearest at 5.52 eV, where ε is −0.32 + 5.4i across c and 0.31 + 5.3i along c."]}, "run_times": {"this_property": ["r²SCAN single point with independent-particle optics (10 atoms, 294 k-points, 147-point k-mesh for the optics, 162 bands, k·p interpolation between the k-points): 80 s on 4 vCPUs (AMD EPYC)."]}}